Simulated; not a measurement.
{"formula": "Mg2Ni2Sn", "space_group": "Immm", "property": "Bader charges", "method": {"name": "r²SCAN, with Bader's analysis of the density", "program": "our DFT code", "known_error": "In our tests on over 100 crystals, our DFT code's and VASP's mean charges of an element differed by 0.01 e in the median, and by about 0.3 e at most, in perchlorates, where our DFT code's match a calculation with all the electrons."}, "notes": ["A Bader charge is not an oxidation state: in a salt it's usually smaller, and in an alloy it also counts how the atoms share the space.", "Our own script averages the atoms' charges, and gives any maximum of the density on a bond between two like atoms of a non-metal or metalloid to those atoms.", "Electrons between the atoms, as in an electride, count as an atom's unless the density has a maximum there.", "The values leave out spin–orbit coupling."], "structure": {"cell": {"a": 4.129, "b": 5.207, "c": 7.695}, "sites": [["Mg", "4i", 0, 0, 0.3045], ["Ni", "4g", 0, 0.2726, 0], ["Sn", "2b", 0, 0.5, 0.5]], "relaxed_in": "r²SCAN", "starting_structure": "a calculated one from the Alexandria database"}, "values": {"mean_charges_e": {"Mg": 1.57, "Ni": -1.24, "Sn": -0.66}, "mean_basin_volumes_Å3": {"Mg": 6.3, "Ni": 21.6, "Sn": 26.9}}, "ground_state": {"method": "r²SCAN", "program": "our DFT code", "energy_above_hull_meV_per_atom": 53, "magnetic_order": "none"}, "run_times": {"this_property": ["Our DFT code, r²SCAN single point with Bader charges (5 atoms, 1,152 k-points): 23 s on 4 vCPUs (AMD EPYC)."]}}